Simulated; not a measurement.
{"material": "amorphous C₅₆Si₄₄ at 2.352 g/cm³", "family": "covalent amorphous films", "design": {"base": "Si", "second": "C", "second_percent": 56, "third": null, "third_percent": 0, "fourth": null, "fourth_percent": 0, "packing": 89}, "nominal_atomic_percent": {"C": 56.0, "Si": 44.0}, "method": "One cell of this glass, which learned potentials quenched from the melt and DFT then relaxed. One cell's values scatter about the glass's. Springs hindered gas molecules from forming while it was hot, and where there is Si they also hinder any O from bonding to C or H. The density is an input. So fast a quench leaves far more dangling bonds than a real film has, and the composition may really crystallise or unmix. VASP then calculated the cells in r²SCAN+rVV10 at one k-point, without spin. A cell counts as relaxed if no force is over 0.15 eV/Å. A learned potential proposes how the ions follow a strain or a field, and directions in which it slides are pinned. That can leave one cell's modulus a fifth too high. The moduli are Voigt's averages, an upper bound. Neighbours are counted within 0.4 Å of the sum of their covalent radii but not across four-membered rings, and their means are over the atoms other than hydrogen. The mean bond length averages each kind of bond's median, and leaves out bonds to hydrogen. The formation energy is from the elements' crystals and molecules, whose runs had their own cutoff and k-meshes, with no correction. The electrons' responses are plain r²SCAN's. The spectrum is of independent electrons on a finer mesh, with the empty bands raised by HSE06's shift. The index is at 633 nm, from ε∞ in a finite field, with that spectrum's dispersion. A defect's absorption can pull a cell's index below √ε∞.", "check_against_measurements": {"summary": "Against measurements on deposited films, at their measured densities, this method's mean error, and its root-mean-square error in a change, were: Young's modulus 15% high and 31% (9 cases, and 4 with no value); index 31% high and 76% (10 cases, and 7 with no value); dielectric constant κ 4% low and 23% (13 cases, and 1 with no value). Over amorphous materials of all sorts, they were 1% high and 2% for 50 bond lengths, and 1% high and 13% for 53 coordination numbers. The index did no better than predicting no change. No formation energy or thermal conductivity was compared.", "properties": {"Young's modulus": {"bar": "missed, with an error in a change of 31%, against a bar of 22% and 143% for predicting no change", "least_change_taken_as_resolved": "37%"}, "dielectric constant κ": {"bar": "missed, with an error in a change of 23%, against a bar of 15% and 40% for predicting no change", "least_change_taken_as_resolved": "27%"}, "mean bond length": {"bar": "missed, with an error in a change of 2.7% among films, against a bar of 2% and 22% for predicting no change", "least_change_taken_as_resolved": "4%"}, "mean coordination number": {"bar": "missed, with an error in a change of 13% (15% among films), against a bar of 10% and 69% for predicting no change", "least_change_taken_as_resolved": "17%"}}, "failed": {"refractive index": "an error in a change of 76%, against a bar of 3.5% and 18% for predicting no change"}}, "atoms_in_the_cell": {"C": 56, "Si": 44}, "density_g_per_cm3": 2.352, "youngs_modulus_gpa": 202.163, "mean_coordination": 3.74, "mean_bond_length_angstrom": 1.89, "formation_energy_ev_per_atom": 0.384, "pressure_gpa": -10.937, "bulk_modulus_gpa": 93.348, "shear_modulus_gpa": 88.742, "hse06_gap_between_levels_at_gamma_ev": 0.392, "failures": ["It gave no response to a field. Its gap in r²SCAN is under 0.25 eV, which is too narrow for a finite field."], "structure_from_the_learned_potential": {"cubic_cell_side_angstrom": 11.045, "positions_angstrom": {"C": [[4.936, 1.838, 4.332], [7.238, 9.371, 0.2], [2.71, 3.494, 6.13], [8.832, 8.743, 7.193], [2.837, 8.127, 5.829], [5.981, 8.545, 8.306], [10.014, 1.468, 1.63], [1.581, 9.663, 2.916], [2.752, 8.846, 7.078], [6.625, 10.018, 3.192], [4.183, 10.06, 5.203], [7.9, 2.844, 5.317], [5.413, 4.817, 5.064], [2.674, 8.093, 8.233], [2.477, 6.683, 5.724], [6.673, 7.724, 5.322], [8.091, 6.673, 9.523], [9.215, 4.432, 0.398], [8.524, 3.667, 8.317], [6.957, 6.569, 2.901], [1.742, 2.074, 3.277], [4.543, 9.723, 10.403], [3.945, 0.73, 8.018], [5.174, 0.877, 1.233], [6.979, 0.357, 9.075], [4.109, 3.658, 1.579], [9.748, 7.414, 3.449], [11.042, 6.724, 2.889], [3.329, 3.68, 9.391], [9.726, 0.913, 7.145], [0.029, 3.378, 6.251], [5.647, 2.729, 7.361], [2.936, 5.028, 3.236], [10.516, 5.88, 8.652], [4.651, 1.402, 0.067], [9.977, 3.804, 3.179], [0.918, 3.962, 0.885], [9.32, 10.995, 4.69], [10.584, 0.771, 4.396], [1.297, 3.573, 6.267], [4.239, 5.111, 2.236], [4.696, 8.304, 2.112], [9.168, 0.365, 1.65], [8.415, 5.768, 6.167], [4.676, 6.7, 10.189], [6.824, 3.607, 2.482], [6.714, 10.983, 6.192], [9.543, 8.681, 2.905], [8.174, 0.784, 9.656], [3.523, 8.903, 4.818], [0.771, 5.519, 8.695], [6.261, 3.845, 10.398], [6.939, 6.347, 1.349], [1.952, 0.63, 5.677], [5.807, 5.493, 7.913], [10.952, 2.567, 9.668]], "Si": [[5.921, 0.901, 7.634], [4.117, 0.263, 9.804], [8.272, 1.041, 5.801], [6.977, 8.995, 6.727], [10.837, 2.164, 3.19], [6.63, 3.864, 8.577], [8.306, 3.398, 3.565], [6.111, 8.161, 3.526], [10.446, 2.843, 0.337], [6.272, 6.855, 9.027], [5.864, 5.081, 3.271], [0.251, 8.611, 2.429], [3.051, 8.481, 3.073], [1.295, 0.176, 3.875], [8.239, 6.784, 4.502], [7.321, 4.428, 0.763], [0.158, 1.401, 6.052], [2.23, 6.364, 7.713], [5.945, 3.053, 5.526], [2.303, 3.506, 2.151], [4.068, 5.408, 8.852], [6.281, 9.757, 9.662], [3.174, 10.644, 6.68], [1.842, 6.514, 3.688], [9.125, 7.029, 7.795], [9.002, 4.012, 6.509], [9.575, 10.167, 6.51], [1.249, 3.879, 9.851], [10.543, 4.933, 1.793], [8.374, 10.822, 0.131], [5.633, 11.002, 4.581], [2.919, 2.014, 4.778], [3.776, 2.7, 7.788], [9.145, 5.02, 9.627], [4.91, 6.657, 1.067], [5.296, 2.372, 2.462], [3.489, 5.053, 5.122], [4.117, 8.3, 9.366], [6.417, 5.964, 6.193], [4.575, 3.258, 10.835], [9.449, 1.966, 8.763], [5.612, 9.951, 1.429], [7.731, 7.534, 0.121], [8.55, 10.25, 3.136]]}}, "structure_relaxed_by_dft": {"cubic_cell_side_angstrom": 11.045, "positions_angstrom": {"C": [[4.924, 1.852, 4.344], [7.271, 9.349, 0.195], [2.717, 3.47, 6.153], [8.819, 8.748, 7.216], [2.852, 8.125, 5.853], [5.971, 8.548, 8.295], [10.027, 1.499, 1.624], [1.591, 9.626, 2.932], [2.764, 8.842, 7.081], [6.62, 10.039, 3.17], [4.162, 10.075, 5.148], [7.896, 2.849, 5.314], [5.411, 4.816, 5.066], [2.665, 8.12, 8.275], [2.478, 6.647, 5.75], [6.659, 7.728, 5.309], [8.111, 6.671, 9.539], [9.209, 4.416, 0.399], [8.525, 3.658, 8.311], [6.971, 6.57, 2.902], [1.753, 2.071, 3.277], [4.584, 9.722, 10.441], [3.94, 0.729, 8.031], [5.134, 0.864, 1.239], [7.005, 0.352, 9.069], [4.111, 3.663, 1.587], [9.703, 7.428, 3.415], [11.004, 6.697, 2.835], [3.327, 3.684, 9.406], [9.747, 0.928, 7.135], [0.023, 3.402, 6.251], [5.646, 2.727, 7.362], [2.922, 5.016, 3.259], [10.519, 5.881, 8.656], [4.607, 1.405, 0.085], [9.982, 3.811, 3.182], [0.923, 3.983, 0.879], [9.308, 10.986, 4.683], [10.593, 0.763, 4.387], [1.296, 3.555, 6.267], [4.241, 5.119, 2.229], [4.699, 8.29, 2.108], [9.143, 0.41, 1.666], [8.41, 5.797, 6.179], [4.687, 6.709, 10.181], [6.827, 3.61, 2.489], [6.706, 10.979, 6.19], [9.517, 8.688, 2.854], [8.215, 0.778, 9.619], [3.546, 8.865, 4.834], [0.788, 5.527, 8.698], [6.26, 3.835, 10.391], [6.955, 6.336, 1.346], [1.961, 0.636, 5.681], [5.823, 5.491, 7.912], [10.986, 2.567, 9.664]], "Si": [[5.92, 0.902, 7.622], [4.127, 0.245, 9.801], [8.263, 1.048, 5.773], [6.974, 8.997, 6.715], [10.856, 2.177, 3.207], [6.626, 3.862, 8.578], [8.305, 3.401, 3.563], [6.11, 8.188, 3.514], [10.458, 2.856, 0.326], [6.275, 6.849, 9.033], [5.862, 5.082, 3.273], [0.253, 8.573, 2.469], [3.066, 8.449, 3.09], [1.311, 0.161, 3.863], [8.221, 6.802, 4.506], [7.312, 4.427, 0.764], [0.185, 1.394, 6.032], [2.251, 6.363, 7.751], [5.934, 3.055, 5.529], [2.302, 3.521, 2.153], [4.084, 5.396, 8.861], [6.313, 9.736, 9.658], [3.193, 10.651, 6.661], [1.816, 6.497, 3.724], [9.111, 7.032, 7.801], [8.969, 4.027, 6.508], [9.507, 10.18, 6.513], [1.259, 3.906, 9.855], [10.54, 4.948, 1.772], [8.373, 10.856, 0.135], [5.603, 11.003, 4.55], [2.928, 2.023, 4.773], [3.781, 2.699, 7.815], [9.148, 5.001, 9.631], [4.915, 6.652, 1.062], [5.292, 2.38, 2.471], [3.486, 5.032, 5.129], [4.131, 8.319, 9.356], [6.408, 5.963, 6.193], [4.577, 3.259, 10.843], [9.485, 1.991, 8.743], [5.584, 9.925, 1.39], [7.748, 7.527, 0.128], [8.531, 10.283, 3.129]]}}, "run_times": ["melt and quenches on learned NEPs in LAMMPS, and an anneal on PET-MAD-S 1.6, 6 runs (100 atoms): 4,918 to 5,260 s each on 4 vCPUs (AMD EPYC).", "r²SCAN+rVV10 relaxation in VASP, 6 runs (100 atoms): 427 to 551 s each on 16 vCPUs (AMD EPYC, Intel Xeon).", "r²SCAN response to a field in VASP (100 atoms): 1,356 s on 16 vCPUs (AMD EPYC).", "r²SCAN response to a field in VASP (again, by damped steps, as the Born charges had missed their sum rule) (100 atoms): 6,770 s on 16 vCPUs (AMD EPYC).", "r²SCAN+rVV10 force constants in VASP (100 atoms): 863 s on 16 vCPUs (Intel Xeon).", "r²SCAN+rVV10 elastic constants in VASP, 6 runs (100 atoms): 741 to 1,163 s each on 16 vCPUs (AMD EPYC).", "HSE06 levels in VASP, 4 runs (100 atoms): 94 to 1,006 s each on 16 vCPUs (AMD EPYC, Intel Xeon).", "r²SCAN optical spectrum in VASP, 4 runs (100 atoms): 303 to 758 s each on 16 vCPUs (AMD EPYC, Intel Xeon).", "r²SCAN response to a field in VASP, with no result, 3 runs: 47 to 124 s each on 16 vCPUs (AMD EPYC, Intel Xeon)."]}